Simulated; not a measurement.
{"formula": "K3ErSi2O7", "space_group": "P6_3/mcm", "property": "refractive index and optical absorption", "method": {"name": "r²SCAN by independent particles, moved to HSE06's gap, without excitons, local fields, phonons or spin–orbit coupling", "program": "our DFT code", "known_error": "We have no test with 4f electrons held in the core, and in our tests on 54 other crystals with direct gaps over 1.2 eV, it missed the refractive index measured below the gap by 3% on average."}, "notes": ["The 4f electrons of Er are held in the core, so every transition from or to them is missing, and the real crystal can absorb light below these onsets.", "The remaining notes are on the crystal's structure and ground state.", "Er is calculated as trivalent, with its 4f electrons held in the core, so their moment and levels are left out. Its PAW file is pslibrary's, regenerated with an added f projector that was set by agreement with VASP.", "The gap in r²SCAN is usually too narrow, but the 4f levels that are left out, above all Pr's and Tb's, can really lie inside a wide gap, and make the real one narrower still."], "caution": "The crystal's structure or ground state is in some doubt; see the notes after the results.", "structure": {"cell": {"a": 9.802, "c": 14.283}, "sites": [["K", "2b", 0, 0, 0], ["K", "4c", "1/3", "2/3", 0.25], ["K", "12k", 0.332, 0, 0.0908], ["Er", "2a", 0, 0, 0.25], ["Er", "4d", "1/3", "2/3", 0], ["Si", "12k", 0.3421, 0, 0.6426], ["O", "6g", 0.5905, 0, 0.25], ["O", "12k", 0.1768, 0, 0.6484], ["O", "24l", 0.1561, 0.4781, 0.5911]], "relaxed_in": "r²SCAN", "starting_structure": "a measured one from the Crystallography Open Database"}, "values": {"refractive_index_at_long_wavelengths": 1.61, "electronic_permittivity": 2.59, "refractive_index_at_589_nm": 1.62, "birefringence_at_long_wavelengths": 0.0, "birefringence_at_589_nm": 0.001, "abbe_number": 63, "onset_of_direct_absorption_at_1_per_μm_eV": 6.41, "onset_above_band_gap_eV": 1.03, "onset_of_direct_absorption_at_10_per_μm_eV": 7.28, "direct_absorption_at_589_nm_per_μm": 0, "efficiency_of_an_ideal_solar_cell_0.5_μm_thick_by_direct_absorption_percent": 0.0}, "ground_state": {"method": "r²SCAN", "program": "our DFT code", "energy_above_hull_meV_per_atom": 0, "magnetic_order_without_4f_moments": "none"}, "notes_on_the_results": {"notes": ["Every transition is moved up by 1.05 eV, which makes the least direct gap 5.37 eV, as in HSE06. That is also its band gap.", "The transition across r²SCAN's least direct gap, at Γ, is forbidden or nearly so: its Kane energy 2|p|²/m is under 0.01 eV. The first transition at that point whose mean Kane energy is 1 eV or more lies 1.23 eV higher.", "Direct absorption that is under 1 per μm, but can still matter in a thick piece, begins at the least direct gap of 5.37 eV.", "Some polarisation reaches 1 per μm at 6.14 eV, and at 6.63 eV all of them do, a spread of 0.49 eV. By axis, it is first reached at 6.63 eV across c and 6.14 eV along c.", "Up to 12 eV, the mean ε₂, smoothed by 0.1 eV, has peaks of 2.4 at 9.6 eV and 3.3 at 10.7 eV.", "The onsets share the error of HSE06's gap. In our tests on crystals other than halides to which it gave 4 to 6 eV, HSE06 missed 14 measured band gaps by 0.4 eV on average, nearly always too narrow, and 28 edges of absorption by as much, either way.", "The remaining notes are on the crystal's structure and ground state.", "Learned potentials relaxed some other structures of this formula and put them higher, and DFT didn't calculate them, so one may still be lower."]}, "run_times": {"this_property": ["Our DFT code, HSE06 single point with band energies (78 atoms, 2×2×2 k-mesh, bands at 3 k-points): 7.5 min on 32 vCPUs (AMD EPYC).", "Our DFT code, r²SCAN single point with independent-particle optics (78 atoms, 18 k-points, 539 bands, k·p interpolation between the k-points): 1.8 min on 16 vCPUs (AMD EPYC).", "Our DFT code, r²SCAN single point with independent-particle optics (78 atoms, 18 k-points, 1 k-point for the optics, 168 empty bands): 40 s on 16 vCPUs (AMD EPYC).", "Together these used 4.6 vCPU-hours."]}}